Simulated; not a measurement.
{"formula": "MgHgS2", "space_group": "P3m1", "property": "point defect", "of": {"defect": "Mg vacancy"}, "method": {"name": "r²SCAN supercell at one k-point, searched from several starting structures in PBEsol, corrected for its size, and set against HSE06's band edges", "program": "VASP 6.6.1, with our DFT code for the band edges and the permittivity, and pydefect 0.10.1 for the correction", "known_error": "This sort of defect wasn't checked systematically, but donors' levels deeper than 0.1 eV were 0.4 eV from measured ones on average, and anion vacancies' 0.6 eV, and localised holes were up to 0.8 eV too deep; formation energies were 0.5 eV off for Schottky and Frenkel pairs, nearly all in halides, and a like calculation of neutral oxygen vacancies was 0.8 eV off."}, "notes": ["Charges from +4 to −2 were calculated, in a supercell of 48 atoms whose images lie 10.6 Å apart. There, at one mean-value k-point, away from Γ, VASP relaxed 39 defect structures with PBEsol, and then, with r²SCAN, the best at each charge that the defect held. A relaxation stops, often at its first step in the second functional, once it is predicted to gain under 4 meV more in the first or 8 meV in the second, and that gain is counted. One that runs out of steps may have up to 50 meV left. The size correction (after Kumagai and Oba) uses a static permittivity of 10.0 to 12.1 by axis.", "At a charge of 0 or above, the vacancy's holes can bond the anions around it in many ways. So further starting structures brought those anions together, or moved one towards the empty site. The most promising new structures, if any, were also relaxed in r²SCAN, and count where it finds them clearly lower. A still lower one isn't ruled out."], "caution": "Some of these results are doubtful; see the notes after them.", "structure": {"cell": {"a": 4.108, "c": 6.66}, "sites": [["Mg", "1a", 0, 0, 0], ["Hg", "1b", "1/3", "2/3", 0.4892], ["S", "1a", 0, 0, 0.6309], ["S", "1b", "1/3", "2/3", 0.105]], "relaxed_in": "r²SCAN", "starting_structure": "a calculated one from the Open Quantum Materials Database"}, "values": {"host_band_gap_eV": 1.73, "stable_charges": [2, -1, -2], "further_charges_may_be_stable": true, "transition_levels": [{"charges": "+2/-1", "above_valence_band_eV": 0.76, "below_conduction_band_eV": 0.96}, {"charges": "-1/-2", "above_valence_band_eV": 0.81, "below_conduction_band_eV": 0.92, "kind": "hole localised at the defect"}], "formation_energy_with_fermi_level_at_valence_band_top_eV": {"+4": 0.89, "+3": 0.76, "+2": 0.53, "+1": 1.62, "0": 2.14, "-1": 2.81, "-2": 3.62}, "formation_energy_with_fermi_level_in_mid_gap_eV": 1.9, "growth_for_these_energies": {"favours_the_defect": "most", "chemical_potentials_from_elements_at_0_K_eV": {"Mg": -3.35}, "in_equilibrium_with": ["the phases into which the crystal would decompose, in its place", "elemental S", "solid MgS from the Materials Project"]}, "opposite_growth": {"chemical_potentials_from_elements_at_0_K_eV": {"Mg": -2.87}, "in_equilibrium_with": ["the phases into which the crystal would decompose, in its place", "elemental Hg", "solid HgS from the Materials Project", "solid MgS from the Materials Project"], "adds_to_formation_energy_eV": 0.48}, "unpaired_electrons": {"+2": 0, "-1": 1, "-2": 0}, "capture_of_a_carrier": {"charge_before": -1, "captures": "electron", "zero_phonon_line_eV": 0.92, "relaxation_energy_eV": 0.58, "mean_phonon_energy_meV": 27, "huang_rhys_factor": 21.2, "classical_barrier_to_nonradiative_capture_eV": 0.05, "emission_peak_if_radiative_eV": null, "emission_width_at_300_K_eV": null}}, "ground_state": {"method": "r²SCAN", "program": "our DFT code", "energy_above_hull_meV_per_atom": 40, "magnetic_order": "none"}, "notes_on_the_results": {"notes": ["Aligned by the mean electrostatic potential, HSE06's valence-band top lies 0.37 eV below r²SCAN's, and its conduction-band bottom 0.20 eV above r²SCAN's, whose gap is 1.16 eV with the supercell's settings. These values leave out spin–orbit coupling, which narrows the ground state's gap by 0.03 eV. Unless it is said below, a deep level stays put while those edges move, so its depth changes by that edge's shift.", "The level (+2/−1) takes more than one electron at once (negative U), and there the charge +1 lies 0.33 eV higher and 0 lies 0.09 eV higher. At the level (−1/−2) the hole is localised on a single S (one with 1 Hg and 2 Mg neighbours). Its energy is taken from the orbital that it empties, in the distorted cell with that orbital filled, since r²SCAN would spread it out, and moves with the valence-band top from r²SCAN to HSE06.", "At a charge of −2, its 4 nearest S (at first 2.47 Å away) move by up to 0.1 Å outwards and 0.2 Å inwards. At a charge of +2, one S atom nearby moves 2.3 Å, into the empty site, and then has 2 S at 2.11 Å. At a charge of −1 the defect has the localised hole. 75% of its orbital is on one S. The S's 2 bonds to Mg, of 2.40 Å, lengthen by 0.10 Å, and its bond to Hg, of 2.44 Å, lengthens by 0.19 Å. The S moves 0.32 Å relative to those neighbours.", "At a charge of 0 it or the atoms near it can rearrange, but the best such structure that was found misses being stable by 0.09 eV where it comes nearest: one S atom nearby moves 1.4 Å towards the site, and then has 1 S at 2.09 Å and 1 Hg at 2.43 Å.", "These energies put the crystal 40 meV per atom above its competing phases of other formulas, so it is taken as level with them, which narrows the chemical potentials' range or fixes them.", "At a charge of −1 the defect can capture an electron from the conduction-band bottom, which frees 0.92 eV. The atoms then move, by 6.8 amu^½ Å in mass-weighted distance, and give 0.58 eV to phonons, so the emission peaks at 0.34 eV. Of that relaxation, 0.16 eV is the correction for the cell's size, mostly for the ions' polarisation beyond it. The motion and its forces are only those within the cell. By the forces that set off that motion, the phonons' mean energy is 27 meV, and so the Huang–Rhys factor is 21. That makes the band 0.30 eV wide at half its height in the cold, and 0.43 eV at 300 K. The two states' parabolas cross 0.05 eV up, which is the classical barrier to capture without light. Any error in HSE06's gap passes into these energies. Stiff modes rule the phonons' mean energy, so the Huang–Rhys factor is a lower bound. By these energies so much of what the capture frees goes to phonons that it would hardly give light, so its peak and width are only for information. In our tests in GaN, this method's emission peaks were 0.15 to 0.9 eV too low.", "The size correction reaches 1.6 eV, so the energy at a charge of +4 is less sure. Only the nearest neighbours are listed, so longer bonds may be left out.", "The remaining notes are on the crystal's structure and ground state.", "Another structure of this formula, one from Alexandria in space group Pna2_1, lies 5 meV per atom below the crystal.", "Without spin–orbit coupling, a narrow gap in r²SCAN of a compound of Sb, Te, Hg or Tl can be too wide as well as too narrow."]}, "run_times": {"this_property": ["Our DFT code, r²SCAN single point (4 atoms, 144 k-points): 5 s on 4 vCPUs (Intel Xeon).", "Our DFT code, HSE06 single point (4 atoms, 196 k-points): 22 s on 16 vCPUs (Intel Xeon).", "Our DFT code, r²SCAN single point with band energies (4 atoms, 240 k-points, bands at 4 k-points): 5 s on 4 vCPUs (Intel Xeon).", "Our DFT code, r²SCAN DFPT Γ-point phonons, permittivity and Born charges with their ground state (4 atoms, 288 k-points, 1,125-point k-mesh for the density and further k-points of its own for the field's response): 25 s on 16 vCPUs (AMD EPYC).", "pydefect, finite-size charge corrections, 47 runs: 2 to 3 s each on 4 vCPUs, summing to 1.7 min.", "Its runs, timed or not, include those on the perfect crystal, and any on an element, but not those behind its hull of competing phases."]}}